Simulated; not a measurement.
{"property": "core-level binding energies and their shifts (XPS)", "surface": "Ru(0001), with a quarter layer of O in hcp hollows (2×2)", "species": "SiMe4 (tetramethylsilane), adsorbed whole. 1 of its H is bonded to 1 Ru of the surface.", "structure_from": "r²SCAN+rVV10 in our DFT code relaxed it, after a search with a learned potential. It's the lowest structure found in which the adsorbate stays whole, and its reactions, which may lead lower, weren't searched for. In that functional it lies at -0.82 eV from the clean slab and the free adsorbate.", "series": ["Core levels after adsorption of trimethylsilyl compounds, Me3SiX, on Ru(0001), with a quarter layer of O in hcp hollows (2×2), changing the group X", "Core levels after adsorption of the methylchlorosilanes on Ru(0001), with a quarter layer of O in hcp hollows (2×2), changing the number of Cl", "Core levels after adsorption of the methylsilanes on Ru(0001), with a quarter layer of O in hcp hollows (2×2), changing the number of methyl groups", "Core levels after adsorption of the compounds SiX4 on Ru(0001), with a quarter layer of O in hcp hollows (2×2), changing the ligands", "Core levels after adsorption of SiMe4 on metals with adsorbed O, changing the metal, with its usual cover of O", "Core levels after adsorption of SiMe4 on the metals, nitrides and oxides that meet in selective deposition, changing the surface", "Core levels after adsorption of SiMe4 on Ru(0001), changing how the surface is ended"], "slab": "The slab was cut from the bulk crystal, with 4 atomic layers. The lowest 2 are held at the bulk's places. Here its cell has 64 Ru, 4 O, Si, 4 C and 12 H in all, on 1.01 nm², which makes 0.99 of the added species per nm².", "definition": "A binding energy is the energy that takes one electron out of that atom's core shell, with the other electrons relaxed and the nuclei held, as in the main line of an X-ray photoelectron spectrum (XPS). It counts from the Fermi level. For a shift from a gas, the clean face's work function is added. A shift is this line less the other, so that a positive one is a higher binding energy. Its initial-state part is the change in the depth of the shell's Kohn–Sham level without a hole, and its final-state part is the rest, which is negative where the hole is better screened. Satellites, multiplets and vibrations are left out.", "method": "Plane-wave PAW DFT in VASP 6.6.1, in r²SCAN, RPBE and PBEsol, all on that one structure, with a cutoff of 450 eV, real-space projectors, Gaussian smearing of 0.15 eV, a shifted 3×3 mesh, and the Coulomb kernel cut off across the vacuum. The PAW files are Ru, O, Si_GW, C and H. Each energy is the difference of two self-consistent total energies, with and without the hole (ΔSCF). The hole is spherical and has no spin, and the rest of the core is frozen. The runs have no spin. The electron goes to the Fermi level. Our own classical correction, for a charge and its mirror image with the calculated dipole, takes out the repulsion of the hole's periodic images. Charges are Bader's, from critic2, and count the hole's own. They're only a rough guide to a shift, since a hole makes its atom's basin swell, and the border between two atoms of one element moves easily. So a species' gain of Bader electrons overstates what the hole draws from the slab, most of all where its atom is bonded to the surface. A bond here is a distance within about 0.4 Å of the sum of two covalent radii.", "scale": "The calculation gives only differences, so each functional is made to match one measured line of each element, which no shift depends on: Si 2p3/2 at 107.1 eV in SiH4 gas (our estimate from the 107.3 eV that Ozaki et al., 2016 give for Si 2p, which we take for the doublet's centre); C 1s at 290.84 eV in CH4 gas (as given by Wang and Chong, 2025); Ru 3d5/2 at 280 eV from the Fermi level in ruthenium (as given by the X-Ray Data Booklet).", "known_errors": "Our lab check was on faces of metals, clean and with atoms or small molecules. r²SCAN missed 19 measured shifts of the substrate's own top atoms by 0.07 eV on average, or 20% of their mean size (RPBE by 0.06 eV and PBEsol by 0.06 eV), and by 0.1 at most, and had the right sign in 15 of the 15 of 0.2 eV or more. It missed 34 binding energies by 0.20 eV on average, or 0.05% (RPBE by 0.26 eV and PBEsol by 0.27 eV), and by 0.7 at most. In a change of those from one species or surface to another it missed by 0.29 eV, or 23% of the changes' mean size. That met our own marks. It had no case like this one, with such a species on this sort of substrate, so these values' errors may be larger. On the molecules by which we chose the PAW files, r²SCAN's shifts differed on average from those of all-electron PySCF, whose whole core relaxes, by 0.18 eV for Si (7%; 6 molecules; 0.11 eV in the final-state part alone), 0.05 eV for C (1%; 10 molecules; 0.03 eV in the final-state part alone) and 0.34 eV for Ru (5%; 3 molecules; 0.07 eV in the final-state part alone). In tests on Al, Cu or Ru, a line moved by 0.02 eV on average and 0.07 at most with the holes twice as far apart, at the same coverage (6 holes, in PBEsol); by 0.01 eV on average and 0.02 at most with a finer k-mesh (6 holes, in PBEsol); by 0.04 eV on average and 0.14 at most with a cutoff of 600 eV and exact projectors (6 holes, in r²SCAN). At the top of a tall species the holes' distance moved one by 0.11 eV. No thicker slab of a metal was tested. No shift of a surface species from a free molecule was checked against measurements, and such a one also has the error of the face's vacuum level. The lines are for this coverage, and include the field of the species in the other cells. In three PBEsol tests outside metals, a quarter of the coverage moved a line by 0.14 to 0.37 eV, or 14 to 27% of the species' change to the vacuum level. A line also depends on its structure: bonds 0.02 Å shorter moved one molecule's Hf 4f by 0.22 eV.", "substrate": {"about": "Its own lines are of a hole in a supercell of 96 atoms of the bulk crystal, at the slab's calculated lattice. The scales' crystals have lattices of their own, so even a pure metal's line can differ a little from the one that sets its scale.", "binding_energy_eV": {"Ru 3d5/2": {"r²SCAN": 279.99, "RPBE": 280.0, "PBEsol": 279.99}}, "clean_face's_work_function_eV": {"r²SCAN": 5.21, "RPBE": 5.02, "PBEsol": 5.3}, "work_function_with_the_species_in_r²SCAN_eV": 4.58}, "lines": [{"line": "Si 2p3/2", "atom": "Si1", "which_is": "Si in SiMe4, bonded to 4 C", "atoms_like_it_with_itself": 1, "bond_lengths_ang": {"C": [1.87, 1.87, 1.87, 1.9]}, "height_over_the_clean_face's_outermost_heavy_atom_ang": 3.0, "doubt": "With a hole in every cell the work function is under 2 eV, so the species probably draws too many electrons. In one such test, putting the holes twice as far apart cut those by 30%, and the line by 0.11 eV.", "binding_energy_eV": {"r²SCAN": 99.98, "RPBE": 100.05, "PBEsol": 99.94}, "shifts": [{"from": "free SiMe4's Si bonded to 4 C", "eV": {"r²SCAN": -0.51, "RPBE": -0.57, "PBEsol": -0.49}, "initial-state_part_in_r²SCAN_eV": 1.01, "final-state_part_in_r²SCAN_eV": -1.52}], "in_r²SCAN": {"bader_charge_without_and_with_the_hole_e": [2.78, 1.83], "species'_gain_of_bader_electrons_with_the_hole": 0.26, "correction_for_the_hole's_images_already_included_eV": -0.33}}, {"line": "C 1s", "atom": "C2", "which_is": "C in SiMe4, bonded to 3 H and Si", "atoms_like_it_with_itself": 3, "bond_lengths_ang": {"H": [1.09, 1.09, 1.09], "Si": [1.87]}, "height_over_the_clean_face's_outermost_heavy_atom_ang": 2.9, "doubt": "With a hole in every cell the work function is under 2 eV, so the species probably draws too many electrons. In one such test, putting the holes twice as far apart cut those by 30%, and the line by 0.11 eV.", "binding_energy_eV": {"r²SCAN": 283.82, "RPBE": 283.95, "PBEsol": 283.8}, "shifts": [{"from": "free SiMe4's C bonded to 3 H and Si", "eV": {"r²SCAN": -0.71, "RPBE": -0.75, "PBEsol": -0.7}, "initial-state_part_in_r²SCAN_eV": 0.71, "final-state_part_in_r²SCAN_eV": -1.42}], "in_r²SCAN": {"bader_charge_without_and_with_the_hole_e": [-0.7, -1.4], "species'_gain_of_bader_electrons_with_the_hole": 0.22, "range_of_the_like_atoms'_initial-state_shifts_from_this_one_eV": [0.0, 0.11], "correction_for_the_hole's_images_already_included_eV": -0.32}}, {"line": "C 1s", "atom": "C3", "which_is": "C in SiMe4, bonded to 3 H and Si", "atoms_like_it_with_itself": 1, "bond_lengths_ang": {"H": [1.09, 1.09, 1.12], "Si": [1.9]}, "height_over_the_clean_face's_outermost_heavy_atom_ang": 1.5, "binding_energy_eV": {"r²SCAN": 283.46, "RPBE": 283.52, "PBEsol": 283.46}, "shifts": [{"from": "free SiMe4's C bonded to 3 H and Si", "eV": {"r²SCAN": -1.07, "RPBE": -1.18, "PBEsol": -1.03}, "initial-state_part_in_r²SCAN_eV": 1.49, "final-state_part_in_r²SCAN_eV": -2.56}], "in_r²SCAN": {"bader_charge_without_and_with_the_hole_e": [-0.75, -1.46], "species'_gain_of_bader_electrons_with_the_hole": 0.32, "correction_for_the_hole's_images_already_included_eV": -0.09}}, {"line": "Ru 3d5/2", "atom": "Ru4", "which_is": "surface Ru bonded to H and 9 Ru", "atoms_like_it_with_itself": 1, "bond_lengths_ang": {"H": [2.0], "Ru": "2.58 to 2.71"}, "height_over_the_clean_face's_outermost_heavy_atom_ang": -1.2, "binding_energy_eV": {"r²SCAN": 279.58, "RPBE": 279.61, "PBEsol": 279.64}, "shifts": [{"from": "the substrate's own line", "eV": {"r²SCAN": -0.42, "RPBE": -0.39, "PBEsol": -0.35}, "initial-state_part_in_r²SCAN_eV": -0.38, "final-state_part_in_r²SCAN_eV": -0.04}], "in_r²SCAN": {"bader_charge_without_and_with_the_hole_e": [0.04, -0.24], "correction_for_the_hole's_images_already_included_eV": 0.0}}], "agreement_of_the_functionals": {"shifts_whose_sign_they_agree_on": 4, "shifts_whose_sign_they_disagree_on": 0, "their_mean_span": "0.08 eV, or 13% of the shifts' mean size"}, "clean_face's_top_atoms'_binding_energies_in_r²SCAN_eV": ["Ru bonded to O and 9 Ru, 1.1 Å deep: 280.10", "Ru bonded to 9 Ru, 1.2 Å deep: 279.49", "Ru bonded to 12 Ru, 3.2 Å deep: 280.20"], "structure": {"about": "In Å, with z along the outward normal. The atoms with lines are numbered, and the rest of the species and the slab's nearest atoms follow.", "cell_ang": [[10.788, 0.0, 0.0], [-5.394, 9.343, 0.0], [0.0, 0.0, 23.0]], "atoms": ["Si1 0.00 0.00 0.00", "C2 1.67 0.82 -0.10", "C3 -1.01 0.52 -1.52", "Ru4 -0.94 0.47 -4.20", "C -0.94 0.58 1.51", "H -1.93 0.14 1.55", "H -1.06 1.67 1.50", "H -0.41 0.31 2.42", "H -1.09 1.60 -1.59", "H -0.35 0.09 -2.33", "H -1.99 0.05 -1.52", "H 1.58 1.91 -0.21", "H 2.24 0.45 -0.96", "H 2.26 0.63 0.80", "C 0.16 -1.86 -0.01", "H -0.82 -2.34 -0.04", "H 0.67 -2.22 0.89", "H 0.73 -2.20 -0.88", "O -0.93 3.58 -3.01", "O -3.63 -1.09 -3.01", "O 1.77 -1.09 -3.01", "Ru 0.43 1.26 -6.23", "Ru -0.94 -1.11 -6.23", "Ru -2.31 1.27 -6.24", "Ru 1.77 0.56 -4.16", "Ru 0.50 2.77 -4.15", "Ru -2.21 -1.92 -4.15", "Ru -3.65 0.56 -4.15", "Ru 0.34 -1.92 -4.16", "Ru -2.37 2.78 -4.15"]}, "run_times": ["the ground state of a slab in VASP, in PBEsol and then RPBE and then r²SCAN (85 atoms): 1,850 s on 16 vCPUs (AMD EPYC).", "a core hole of a slab in VASP, in PBEsol and then RPBE and then r²SCAN, 4 runs (85 atoms): 1,172 to 1,871 s each on 16 vCPUs (AMD EPYC)."]}